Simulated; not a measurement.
{"title": "GeH₃SiH₃(g) → GeH₃* + SiH₃*, at whichever two nearby dimer atoms give the lowest path (bare Si and bare Si) on Si(001)-2×1", "sort": "dissociative adsorption", "process": "epitaxy on Si from the vapour, or its doping, pretreatment or contamination", "equation": "GeH₃SiH₃(g) → GeH₃* + SiH₃*", "surface": "Si(001)-2×1: rows of dimers, eight to a cell. It is clean. The site is whichever two nearby dimer atoms give the lowest path (Si and Si), which are bare. In the equation, * marks a group on the surface.", "molecules": ["germylsilane"], "series": [{"series": "dissociative adsorption, as the reaction changes (crystal: Si; face: (001)-2×1; cover of the other sites: none; at whichever two nearby dimer atoms give the lowest path (bare Si and bare Si))", "what_changes": "the reaction", "here": "GeH₃SiH₃(g) → GeH₃* + SiH₃*"}, {"series": "dissociative adsorption, as the crystal changes (reaction: GeH₃SiH₃(g) → GeH₃* + SiH₃*; face: (001)-2×1; cover of the other sites: none; site: whichever two nearby dimer atoms give the lowest path)", "what_changes": "the crystal", "here": "Si, at whichever two nearby dimer atoms give the lowest path (bare Si and bare Si)"}], "method": {"slab": "The slab has 7 atomic layers, and was built at the bulk's r²SCAN+rVV10 lattice constants. Its lowest two layers are held, as is the underside's ending of H. The top's reconstruction and cover were chosen, and weren't tested against others. For this record DFT relaxed all but the 64 held atoms of the slab's 144 (Si₁₁₂H₃₂), in a periodic cell of 15.37 by 15.37 Å at 90° (2.36 nm²) that is 27.5 Å high.", "dft": "Plane-wave PAW DFT in our DFT code, with a cutoff of 510 eV (around which the plane waves fade out), the single k-point (0.25, 0.25), Gaussian smearing of 0.02 eV and a dipole correction. Each gas is one molecule in a box, at the same cutoff. Structures were converged on r²SCAN+rVV10's own forces, to 0.03 eV/Å unless a doubt says otherwise, by our optimiser, in which a learned potential only chooses the next point. Each energy is then a single point with a search for lower electronic states, magnetic ones included. The values in HSE06-D3(BJ), rev-vdW-DF2 and RPBE are such single points on r²SCAN+rVV10's structures, and not those methods' own minima or saddles. RPBE has no dispersion term, so can put a state that dispersion binds, as it does a large adsorbed molecule, far too high.", "search": "Paths were searched with the potential PET-MAD (PET-MAD-S 1.6, learned from r²SCAN without spin), with D3(BJ) added. From 10 choices of reacting atoms it relaxed 112 poses with the bonds half made, tried to climb from 18 of them to saddles, and drove the bonds from 10 other starts, and found 6 paths, repeats included. The choices were of these sorts: the two halves go to the two atoms of one dimer; the two halves go to neighbouring atoms of two dimers in one row; the two halves go to facing atoms of two dimer rows; the two halves go to opposite ends of two neighbouring dimers. 5 of the lowest paths were then tried in DFT. The record gives one that runs downhill from the gas if there is one, and otherwise the lowest, preferring those without side reactions. Each saddle has a negative curvature in DFT, and was followed down on both sides. A lower path, or another reaction altogether, may exist. Any barrier between the gas and the path's start wasn't searched for in DFT.", "zero_point_terms": "They are harmonic, from the vibrations of 16 atoms at and around the reacting bonds, with all the others held. Each is for r²SCAN+rVV10's own states, and needn't suit a method whose value is between others. ", "warnings": "The optimiser's points go through the program's interface for dynamics, which can warn of a trajectory's energy whenever the search jumps to an unrelated structure. A real change of electronic state at a given structure shows against its single point, and is then listed as a doubt."}, "known_errors": ["This sort of step missed our check against measurements. Against 3 measured activation energies of hydrides' and HCl's sticking on Si(001) and Ge(001), with zero-point terms added and the lowest of our mechanisms for each, r²SCAN+rVV10 was off by 0.33 eV on average (98% of their mean size), and too low in each. On the same structures the error was 0.26 eV (77%) in HSE06-D3(BJ), 0.21 eV (62%) in rev-vdW-DF2, 0.19 eV (57%) in RPBE. An apparent activation energy of sticking is only a rough measure of the saddle's energy from the gas.", "In 94 random steps of this kind, a second search with two to four times the tries found a path more than 0.1 eV lower, or one with no barrier, in 6, where barriers averaged 1.0 eV. Six slower ones hadn't ended, and neither search can find a mechanism that wasn't among its routes.", "On our structures, mostly of non-metals, VASP's single points repeated 133 of r²SCAN+rVV10's barriers to 0.008 eV on average (1% of their mean size), and 159 reaction energies to 0.012 eV (1%). A finer k-mesh moved such values by under 0.01 eV on average (under 1%), and by 0.17 eV at most.", "Energies are electronic ones, extrapolated to no smearing, with no zero-point, thermal or entropy terms and no spin–orbit coupling. They hold for this slab and coverage, and the slab's size wasn't varied for this case."], "doubts": ["Some of these results are doubtful; see the notes after them."], "reacting_bonds": {"site_and_mechanism": "the two halves go to opposite ends of two neighbouring dimers", "bonds_to_form": ["Ge145–Si16", "Si146–Si11"], "bonds_to_break": ["Ge145–Si146"]}, "outcome": "One saddle was found on the path.", "values": [{"quantity": "barrier", "definition": "The energy of the saddle less that of the adsorbed complex. The path itself starts 0.08 eV above the latter, and no barrier between those two was calculated.", "eV": {"r²SCAN+rVV10": 0.47, "HSE06-D3(BJ)": 0.56, "rev-vdW-DF2": 0.45, "RPBE": 0.27}, "agreement": "The slab's 3 methods with dispersion span 0.11 eV, or 23% of r²SCAN+rVV10's value.", "zero_point_term_to_add_eV": {"r²SCAN+rVV10": -0.06}}, {"quantity": "saddle's energy from the gas", "definition": "The energy of the saddle less that of the reactants apart. It's negative where the saddle lies below the gas's level.", "eV": {"r²SCAN+rVV10": -0.25, "HSE06-D3(BJ)": -0.35, "rev-vdW-DF2": -0.23, "RPBE": 0.32}, "agreement": "The slab's 3 methods with dispersion agree on the sign, and span 0.12 eV, or 48% of r²SCAN+rVV10's value. RPBE, without dispersion, has the opposite sign to r²SCAN+rVV10.", "zero_point_term_to_add_eV": {"r²SCAN+rVV10": -0.04}}, {"quantity": "reverse barrier, with further reactions", "definition": "The energy of the saddle less that of the path's end. It isn't that of the equation as written, since other bonds have changed too (in the path's end, Si12–H151 and Si15–Ge145 formed, and Ge145–H151 parted).", "eV": {"r²SCAN+rVV10": 3.21, "HSE06-D3(BJ)": 3.17, "rev-vdW-DF2": 2.85, "RPBE": 2.75}, "agreement": "The slab's 3 methods with dispersion span 0.36 eV, or 11% of r²SCAN+rVV10's value.", "zero_point_term_to_add_eV": {"r²SCAN+rVV10": -0.09}}, {"quantity": "largest rise", "definition": "Each method's own largest rise from one state to a later one, between the reactants and the products, among the states that it calculated. In r²SCAN+rVV10 it's from the adsorbed complex to the saddle.", "eV": {"r²SCAN+rVV10": 0.47, "HSE06-D3(BJ)": 0.56, "rev-vdW-DF2": 0.45, "RPBE": 0.32}, "agreement": "The slab's 3 methods with dispersion span 0.11 eV, or 23% of r²SCAN+rVV10's value.", "zero_point_term_to_add_eV": {"r²SCAN+rVV10": -0.06}}, {"quantity": "adsorption energy", "definition": "The energy of the adsorbed complex less that of the reactants apart. It's negative where the gas binds, before it reacts. Only places near the reacting sites were searched.", "eV": {"r²SCAN+rVV10": -0.71, "HSE06-D3(BJ)": -0.91, "rev-vdW-DF2": -0.68, "RPBE": 0.06}, "agreement": "The slab's 3 methods with dispersion agree on the sign, and span 0.23 eV, or 32% of r²SCAN+rVV10's value. RPBE, without dispersion, has the opposite sign to r²SCAN+rVV10.", "zero_point_term_to_add_eV": {"r²SCAN+rVV10": 0.01}}, {"quantity": "reaction energy, with further reactions", "definition": "The energy of the path's end less that of the reactants apart. It's negative where the step releases energy. The product is the minimum in which this path ends, and may not be the lowest. It isn't that of the equation as written, since other bonds have changed too (in the path's end, Si12–H151 and Si15–Ge145 formed, and Ge145–H151 parted).", "eV": {"r²SCAN+rVV10": -3.46, "HSE06-D3(BJ)": -3.52, "rev-vdW-DF2": -3.08, "RPBE": -2.43}, "agreement": "The slab's 3 methods with dispersion agree on the sign, and span 0.44 eV, or 13% of r²SCAN+rVV10's value. RPBE, without dispersion, has the same sign as r²SCAN+rVV10.", "zero_point_term_to_add_eV": {"r²SCAN+rVV10": 0.05}}, {"quantity": "reaction energy to the lowest product found", "definition": "The same equation's energy, to the lowest product of a separate search over sites and conformers, which a learned potential proposed and DFT relaxed. No path to that product was calculated. This case's series take this value. Its route or site, before it relaxed: the two halves go to the two atoms of one dimer. In it Si11 is bonded to Si146, Si23, Si27 and Si12; Si12 is bonded to Si28, Si24, Ge145 and Si11; Ge145 is bonded to H150, H152, H151 and Si12; Si146 is bonded to H148, H147, H149 and Si11.", "eV": {"r²SCAN+rVV10": -2.57, "HSE06-D3(BJ)": -2.75, "rev-vdW-DF2": -2.36, "RPBE": -1.76}, "agreement": "The slab's 3 methods with dispersion agree on the sign, and span 0.39 eV, or 15% of r²SCAN+rVV10's value. RPBE, without dispersion, has the same sign as r²SCAN+rVV10."}], "rate_constants": {"about": "log₁₀ of rates in s⁻¹ over one saddle at one site, by harmonic transition-state theory. Each takes its method's energies, and r²SCAN+rVV10's quantum vibrations of the atoms that the zero-point terms cover, with those under 50 cm⁻¹ raised to that. The spread is that of the methods with dispersion. It isn't the whole error, since tunnelling, other paths, anharmonic motion and the other atoms' entropy are left out. None is given where a barrier is too low for the theory, or from a molecule that the method binds by under 3kT. They haven't been checked against measurements, and aren't rates of growth or etching.", "tables": [{"of": "From the gas over the saddle. It's for a free site and an ideal gas at 1 Torr, and holds while adsorbed molecules mostly desorb again. None is given where they would mostly fill the site.", "rates": [{"celsius": 400, "log10_per_second": {"r²SCAN+rVV10": 3.2, "HSE06-D3(BJ)": 4.0, "rev-vdW-DF2": 3.1, "RPBE": -1.0}, "spread_in_decades": 0.9}, {"celsius": 600, "log10_per_second": {"r²SCAN+rVV10": 2.9, "HSE06-D3(BJ)": 3.5, "rev-vdW-DF2": 2.9, "RPBE": -0.4}, "spread_in_decades": 0.6}, {"celsius": 800, "log10_per_second": {"r²SCAN+rVV10": 2.8, "HSE06-D3(BJ)": 3.3, "rev-vdW-DF2": 2.7, "RPBE": 0.1}, "spread_in_decades": 0.6}, {"celsius": 1000, "log10_per_second": {"r²SCAN+rVV10": 2.7, "HSE06-D3(BJ)": 3.1, "rev-vdW-DF2": 2.7, "RPBE": 0.4}, "spread_in_decades": 0.4}]}, {"of": "From the adsorbed complex over the saddle. The molecule can desorb instead, so this doesn't rank gases by how readily they react. ", "rates": [{"celsius": 400, "log10_per_second": {"r²SCAN+rVV10": 9.5, "HSE06-D3(BJ)": 8.8, "rev-vdW-DF2": 9.6, "RPBE": null}, "spread_in_decades": 0.8}, {"celsius": 600, "log10_per_second": {"r²SCAN+rVV10": 10.2, "HSE06-D3(BJ)": 9.7, "rev-vdW-DF2": 10.3, "RPBE": null}, "spread_in_decades": 0.6}, {"celsius": 800, "log10_per_second": {"r²SCAN+rVV10": 10.7, "HSE06-D3(BJ)": 10.2, "rev-vdW-DF2": 10.8, "RPBE": null}, "spread_in_decades": 0.6}, {"celsius": 1000, "log10_per_second": {"r²SCAN+rVV10": 11.0, "HSE06-D3(BJ)": 10.6, "rev-vdW-DF2": 11.1, "RPBE": null}, "spread_in_decades": 0.5}]}]}, "notes": ["Where two minima follow each other on the path, the saddle between them wasn't located. They can differ in conformation or in bonding.", "HSE06-D3(BJ)'s values are less sure, since the program warned of the surface before the step, the saddle, intermediate 1, the path's end and the adsorbed complex (dispersion reference change)."], "states": {"about": "All of these are r²SCAN+rVV10's, unless a key names another method. An atom's number is its place in the cell, and a bonded neighbour is any atom within about 1.3 times the sum of the covalent radii, which at a saddle can be a mere contact. Energies count from the surface before the step, with any arriving gas far away. An imaginary wavenumber is from DFT's curvature along a direction that the optimiser's model gave, so its size is a lower limit. Stiff vibrations are the harmonic ones above 1300 cm⁻¹, of the atoms around the reacting bonds alone. Bader's charges are left out where their basins were doubtful, and on a slab with covalent bonds between like atoms, where their signs can mislead. Löwdin's are on another scale, and are too positive by the electrons that their orbitals miss, as their mean shows. A slab's gap and edges are those of the whole thin slab at its k-points, surface states and underside included, so they aren't the material's own. Those points omit Γ, so they can overstate even the slab's gap, and serve only to compare states. Where a molecule has no bound empty level, its LUMO is a state of its box. The dipole is the whole cell's, and is positive where its positive end is on top.", "in_order": [{"state": "the surface before the step", "is": "a minimum", "bonded_neighbours_Å": {"Si11": "Si12 2.34, Si23 2.39, Si27 2.39", "Si16": "Si15 2.34, Si32 2.39, Si28 2.39"}, "loewdin_charges_e": {"Si11": -0.12, "Si16": -0.12, "mean of all atoms": 0.04}, "gap_eV": {"r²SCAN+rVV10": 0.58, "HSE06-D3(BJ)": 0.96}, "band_edges_from_the_vacuum_eV": {"r²SCAN+rVV10": {"highest_filled": -5.34, "lowest_empty": -4.76}, "HSE06-D3(BJ)": {"highest_filled": -5.51, "lowest_empty": -4.55}}, "dipole_e_Å": -0.33}, {"state": "the arriving gas", "is": "a molecule of GeSiH₆", "lengths_Å": {"Ge145–Si146": 2.36}, "stiff_vibrations_per_cm": [2136, 2145, 2146, 2218, 2227, 2227], "bonded_neighbours_Å": {"Ge145": "H150 1.52, H151 1.52, H152 1.52, Si146 2.36", "Si146": "H149 1.48, H147 1.48, H148 1.48, Ge145 2.36"}, "loewdin_charges_e": {"Ge145": 0.24, "Si146": 0.43, "mean of all atoms": 0.05}, "homo_lumo_gap_eV": {"r²SCAN+rVV10": 7.11, "HSE06-D3(BJ)": 7.27}}, {"state": "the adsorbed complex", "is": "a minimum off the path, the lowest that was found with the gas whole, which may lie at another site", "energy_eV": -0.71, "lengths_Å": {"Ge145–Si146": 2.37, "H151–Si10": 1.75, "Ge145–Si10": 3.17}, "stiff_vibrations_per_cm": [1722, 2133, 2166, 2218, 2236, 2241], "bonded_neighbours_Å": {"Si10": "H151 1.75, Si22 2.35, Si26 2.35, Si9 2.41", "Ge145": "H152 1.52, H150 1.53, H151 1.62, Si146 2.37", "Si146": "H149 1.48, H148 1.48, H147 1.48, Ge145 2.37", "H151": "Ge145 1.62, Si10 1.75"}, "loewdin_charges_e": {"Si10": 0.24, "Ge145": 0.37, "Si146": 0.45, "H151": -0.06, "mean of all atoms": 0.04}, "gap_eV": {"r²SCAN+rVV10": 0.6, "HSE06-D3(BJ)": 0.98}, "dipole_e_Å": 0.1, "other_bonds_since_the_reactants": "Si10–H151 formed"}, {"state": "the path's start", "is": "a minimum", "energy_eV": -0.63, "lengths_Å": {"Ge145–Si16": 4.64, "Si146–Si11": 3.55, "Ge145–Si146": 2.38}, "other_bonds_since_the_reactants": "Si12–H151 formed"}, {"state": "the saddle", "is": "a saddle", "energy_eV": -0.25, "lengths_Å": {"Ge145–Si16": 4.56, "Si146–Si11": 2.54, "Ge145–Si146": 2.51}, "angles_deg": {"Si146–Ge145–Si16": 87, "Ge145–Si146–Si11": 83}, "imaginary_wavenumber_per_cm": 222, "stiff_vibrations_per_cm": [1650, 1922, 2007, 2057, 2067, 2173], "bonded_neighbours_Å": {"Si11": "Si27 2.37, Si23 2.37, Si12 2.40, Si146 2.54", "Si16": "Si15 2.34, Si28 2.39, Si32 2.39", "Ge145": "H150 1.54, H152 1.55, H151 1.79, Si146 2.51, Si12 2.96", "Si146": "H147 1.49, H148 1.50, H149 1.53, Ge145 2.51, Si11 2.54"}, "loewdin_charges_e": {"Si11": -0.03, "Si16": -0.15, "Ge145": 0.28, "Si146": 0.41, "mean of all atoms": 0.04}, "gap_eV": {"r²SCAN+rVV10": 0.52, "HSE06-D3(BJ)": 0.9}, "dipole_e_Å": -0.23, "other_bonds_since_the_reactants": "Si12–Ge145 and Si12–H151 formed"}, {"state": "intermediate 1", "is": "a minimum", "energy_eV": -1.18, "lengths_Å": {"Ge145–Si16": 3.4, "Si146–Si11": 2.34, "Ge145–Si146": 3.91}, "stiff_vibrations_per_cm": [1513, 1934, 1970, 2187, 2214, 2225], "bonded_neighbours_Å": {"Si11": "Si146 2.34, Si23 2.36, Si27 2.36, Si12 2.39", "Si16": "Si15 2.32, Si28 2.39, Si32 2.39", "Ge145": "H152 1.56, H150 1.57, H151 1.84, Si12 2.56", "Si146": "H147 1.48, H149 1.48, H148 1.49, Si11 2.34"}, "loewdin_charges_e": {"Si11": 0.04, "Si16": -0.1, "Ge145": 0.06, "Si146": 0.42, "mean of all atoms": 0.04}, "gap_eV": {"r²SCAN+rVV10": 0.59, "HSE06-D3(BJ)": 0.96}, "dipole_e_Å": -0.27, "other_bonds_since_the_reactants": "Si12–Ge145 and Si12–H151 formed, and Ge145–H151 parted"}, {"state": "the path's end", "is": "a minimum", "energy_eV": -3.46, "lengths_Å": {"Ge145–Si16": 2.37, "Si146–Si11": 2.34, "Ge145–Si146": 4.66}, "stiff_vibrations_per_cm": [2107, 2139, 2160, 2182, 2206, 2221], "bonded_neighbours_Å": {"Si11": "Si146 2.34, Si23 2.36, Si27 2.36, Si12 2.41", "Si16": "Si32 2.33, Si28 2.34, Si15 2.42, Ge145 2.37", "Ge145": "H150 1.52, H152 1.52, Si16 2.37, Si15 2.38", "Si146": "H147 1.48, H149 1.49, H148 1.49, Si11 2.34"}, "loewdin_charges_e": {"Si11": 0.01, "Si16": 0.01, "Ge145": 0.19, "Si146": 0.42, "mean of all atoms": 0.04}, "gap_eV": {"r²SCAN+rVV10": 0.66, "HSE06-D3(BJ)": 1.04}, "dipole_e_Å": -0.07, "other_bonds_since_the_reactants": "Si12–H151 and Si15–Ge145 formed, and Ge145–H151 parted"}]}, "structures": {"about": "Positions in Å of the reacting groups and the atoms that hold them, with the vacuum along +z. The slab is periodic in its plane, so two bonded atoms may be printed a cell apart. The minima and saddles are r²SCAN+rVV10's.", "the path's start": "Si11 8.30 7.67 15.27; Si12 10.63 7.70 14.71; Si15 8.69 11.51 14.54; Si16 10.93 11.52 15.25; Si23 7.79 5.87 13.79; Si27 7.79 9.49 13.81; Si28 11.41 9.72 13.77; Si32 11.44 13.34 13.80; Ge145 10.91 7.61 17.74; Si146 9.20 9.13 18.37; H147 8.79 10.00 17.25; H148 8.08 8.34 18.91; H149 9.79 9.97 19.45; H150 10.51 6.14 17.65; H151 11.43 7.93 16.22; H152 12.27 7.74 18.43", "the saddle": "Si11 8.42 7.69 15.09; Si12 10.80 7.70 14.80; Si15 8.70 11.54 14.56; Si16 10.93 11.52 15.27; Si23 7.78 5.82 13.78; Si27 7.79 9.55 13.76; Si28 11.42 9.72 13.78; Si32 11.43 13.34 13.82; Ge145 10.44 7.72 17.74; Si146 7.97 8.08 17.56; H147 7.76 9.55 17.39; H148 6.68 7.31 17.49; H149 8.17 7.94 19.07; H150 10.83 6.25 18.03; H151 11.46 7.75 16.27; H152 11.45 8.57 18.55", "the path's end": "Si11 8.42 7.67 15.02; Si12 10.83 7.66 15.01; Si15 8.37 11.54 14.89; Si16 10.79 11.53 14.90; Si23 7.80 5.80 13.73; Si27 7.79 9.57 13.77; Si28 11.42 9.57 13.77; Si32 11.44 13.46 13.76; Ge145 9.59 11.53 16.94; Si146 7.29 7.48 17.06; H147 7.52 8.63 17.96; H148 5.83 7.40 16.74; H149 7.70 6.22 17.74; H150 9.61 12.79 17.79; H151 11.35 7.67 16.41; H152 9.63 10.25 17.77"}, "notes_on_the_results": {"doubts": ["The program warned of the lowest product in HSE06-D3(BJ) (dispersion reference change).", "By intermediate 1, Si12–Ge145 and Si12–H151 formed, and Ge145–H151 parted too. The equation doesn't show that, and the energies include it.", "By the path's end, Si15–Ge145 formed too. The equation doesn't show that, and the energies include it."]}, "run_times": ["relaxations with the learned potential PET-MAD and D3(BJ) (144 atoms): 34 s on 8 vCPUs (AMD EPYC).", "r²SCAN+rVV10 relaxation in our DFT code, with the learned potential PET-MAD choosing the steps, 11 runs (144 to 152 atoms): 44 to 635 s each on 16 vCPUs (AMD EPYC, AMD EPYC 9755, Intel Xeon).", "r²SCAN+rVV10 single point in our DFT code, with a search for lower electronic states, 15 runs (144 to 152 atoms): 110 to 566 s each on 16 vCPUs (AMD EPYC, Intel Xeon).", "search for the step's paths with the learned potential PET-MAD and D3(BJ) (152 atoms): 4,962 s on 16 vCPUs (AMD EPYC).", "r²SCAN+rVV10 relaxation of a molecule in our DFT code, with the learned potential PET-MAD choosing the steps (8 atoms): 19 s on 8 vCPUs (AMD EPYC).", "r²SCAN+rVV10 single point of a molecule in our DFT code, with a search for lower electronic states (8 atoms): 21 s on 8 vCPUs (AMD EPYC).", "r²SCAN+rVV10 search for saddles and their ends in our DFT code, with the learned potential PET-MAD choosing the steps (152 atoms): 3,454 s on 16 vCPUs (Intel Xeon).", "rev-vdW-DF2 single point of a molecule in our DFT code, with a search for lower electronic states (8 atoms): 23 s on 8 vCPUs (Intel Xeon).", "RPBE single point of a molecule in our DFT code, with a search for lower electronic states (8 atoms): 13 s on 8 vCPUs (Intel Xeon).", "HSE06-D3(BJ) single point of a molecule in our DFT code, with a search for lower electronic states (8 atoms): 26 s on 8 vCPUs (Intel Xeon).", "rev-vdW-DF2 single point in our DFT code, with a search for lower electronic states, 2 runs (144 to 152 atoms): 59 to 68 s each on 16 vCPUs (AMD EPYC).", "RPBE single point in our DFT code, with a search for lower electronic states, 2 runs (144 to 152 atoms): 51 to 67 s each on 16 vCPUs (AMD EPYC).", "HSE06-D3(BJ) single point in our DFT code, with a search for lower electronic states (144 atoms): 22 s on one H200.", "rev-vdW-DF2 single points on 4 structures in our DFT code, with a search for lower electronic states (152 atoms): 432 s on 16 vCPUs (Intel Xeon).", "RPBE single points on 4 structures in our DFT code, with a search for lower electronic states (152 atoms): 662 s on 16 vCPUs (Intel Xeon).", "HSE06-D3(BJ) single points on 4 structures in our DFT code, with a search for lower electronic states (152 atoms): 3,503 s on 16 vCPUs (Intel Xeon).", "r²SCAN+rVV10 force constants by finite differences in our DFT code, 5 runs (144 to 152 atoms): 935 to 2,398 s each on 16 vCPUs (AMD EPYC, Intel Xeon).", "r²SCAN+rVV10 force constants by finite differences in our DFT code (8 atoms): 204 s on 8 vCPUs (Intel Xeon).", "search for the lowest product with the learned potential PET-MAD and D3(BJ) (152 atoms): 533 s on 16 vCPUs (AMD EPYC).", "HSE06-D3(BJ) single point in our DFT code, with a search for lower electronic states (152 atoms): 503 s on 16 vCPUs (AMD EPYC)."]}